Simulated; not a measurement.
{"layers_of": "NH3", "formula": "H3N", "series": "Only the coverage changes.", "face": "NiSi(111)", "about": "Part of a network of reactions for the thermal atomic layer deposition of NiSi on itself. The slab was cut from the crystal at rev-vdW-DF2's lattice (a = 5.156, b = 3.364, c = 5.600 Å), and is 8.2 Å thick, with its lowest 57% of atoms held and Ni and Si outermost. In rev-vdW-DF2 it had the lowest surface energy, by only 1 to 3%, of 39 endings of 9 low-index faces that aren't polar, each in its smallest cell, at chemical potentials midway between those of the film's equilibria with its two neighbouring solids. In rev-vdW-DF2's tests of this slab with Cl, CO and an adatom, a finer k-mesh than the energies' moved an energy of adsorption by up to 0.01 eV (0.8%), a wider cell (where the site was the same) by 0.009 eV (0.7%), and more held layers by 0.03 eV (2.3%), where the percentages are of those energies' mean size.", "method": "Plane-wave PAW DFT in our DFT code. rev-vdW-DF2 made the structures and vibrations, from starts that learned potentials proposed, and r²SCAN+rVV10, optB88-vdW and RPBE are single points on those structures. optB88-vdW is close kin to rev-vdW-DF2, so their agreement shows little. RPBE has no dispersion, so it binds large fragments too weakly, to the slab and to each other. A star marks what is adsorbed. Energies are electronic, with no zero-point energy unless they say so. PET-MAD ran with D3 dispersion. The slab is Ni42Si48, with its lowest 51 atoms held, in a cell of 1.16 nm² by 25 Å, with a dipole correction. Its k-mesh is 2×2 shifted for structures and 3×3 shifted for energies, which are extrapolated from a Gaussian smearing of 0.2 eV. Each energy had a search for lower electronic states. rev-vdW-DF2's also tested for a magnet, and the other methods have spin only where it found one. Each layer is the lowest that was found with every copy whole and touching the slab, and with no atom of the slab over about 1.8 Å from its site. It has to repeat with the cell, so an order that doesn't fit is missed. Copies may not come within bonding distance, of about 1.25 single bonds, except by metal, Si or B atoms, or as bare P. Nothing here tests a layer against breaking up, or against a compound of the film.", "known_errors": ["Against 9 binding energies of H, O and small molecules on Ru, Rh and Ir, derived from measurements, the mean absolute error was 0.33 eV (29% of the mean size) in rev-vdW-DF2, 0.49 (43%) in r²SCAN+rVV10, 0.33 (29%) in optB88-vdW and 0.29 (25%) in RPBE. In rev-vdW-DF2, all of them were too strong. RPBE's error is mostly that of NH₃ and two alkanes, which it binds too weakly or not at all. In rev-vdW-DF2, 7 differences between them of over 0.2 eV (0.61 on average) were 25% off, and 100% had the right sign. So rev-vdW-DF2 missed our pass mark (0.2 eV and 25%, with differences under 50% off and 85% right in sign). Trends between faces are barely tested. No measured case had a halogen, a precursor or a large ligand, or was on Mo or a compound.", "Against the 7 densest layers seen in vacuum on Ru and Rh, the mean absolute error was 0.10 of a layer (17% of the mean size) in rev-vdW-DF2, 0.14 (23%) in r²SCAN+rVV10, 0.10 (17%) in optB88-vdW and 0.08 (14%) in RPBE. Ours end where one more molecule binds by under 30 kT, partly at assumed temperatures, and Cl's and Br's were 56% and 31% too dense in rev-vdW-DF2, though slow sticking may limit the measured ones. Against 2 measured falls of binding with coverage on Ru, the mean absolute error was 0.18 eV (41% of the mean size) in rev-vdW-DF2, 0.15 (34%) in r²SCAN+rVV10, 0.18 (40%) in optB88-vdW and 0.07 (16%) in RPBE. So rev-vdW-DF2 met our pass mark (20% in the layers, and 0.2 eV and 50% in the falls). No measured case was of a large ligand, or on Mo or a compound.", "For 42 random fragments and faces, a search twice as long from another seed differed by 0.010 eV a copy on average over 216 counts (4% of their mean change with coverage), and 0.24 at worst, where no atom of the slab had moved by over 0.8 Å. Where one had, it was 0.037 eV a copy on average over 69 counts (11% of their mean change with coverage), and 0.23 at worst.", "In 54 random cases with no spin in the narrower cells, VASP's r²SCAN+rVV10 gave the changes in a copy's mean energy with coverage within 0.011 eV of this program's on average (2.4% of their mean size), and 0.05 eV at worst."], "search": "At each count the learned potential PET-MAD began 80 to 96 relaxations, of ordered and random arrangements and of changes to the lowest. Another learned potential also ranked the lowest, with short anneals. DFT relaxed up to 4 of each count, and a lower one may exist.", "reaction": "NH3(g) → NH3*", "how_to_read": "A further copy's energy is the mean for those added since the row before. Structures have z from the clean slab's highest atom, and leave out H. Distances between copies leave out H. Only the last listed copy vibrates, with everything else still, and it needn't be a typical one.", "clean_face_in_rev-vdW-DF2": {"sides_Å": [[12.21, 0.0], [-3.64, 9.48]], "repeats_of_its_smallest_cell": 3, "work_function_eV": 4.92, "highest_atoms_Å": "Ni -0.80 9.46 -1.69; Ni 4.48 6.30 -1.69; Ni 9.76 3.14 -1.69; Ni 3.29 2.61 -1.37; Ni 4.93 8.94 -1.37; Ni -2.00 5.78 -1.37; Si 1.27 3.45 -0.60; Si 6.56 0.29 -0.60; Si 8.20 6.61 -0.60; Ni 5.72 2.53 -0.51; Ni 7.36 8.85 -0.51; Ni 0.44 5.69 -0.52; Si 0.93 0.04 -0.30; Si 2.57 6.36 -0.30; Si 7.86 3.20 -0.30; Si 4.21 4.40 -0.20; Si 9.50 1.24 -0.20; Si -1.07 7.57 -0.20; Ni 1.14 8.19 -0.25; Ni 6.43 5.03 -0.25; Ni -0.50 1.86 -0.25; Si 4.20 0.91 0.00; Si 5.84 7.23 0.00; Si -1.08 4.07 0.00"}, "layers": [{"copies": 1, "per_nm²": 0.9, "each_further_copy_eV": {"rev-vdW-DF2": -1.17, "r²SCAN+rVV10": -1.38, "optB88-vdW": -1.13, "RPBE": -0.72, "range": "0.66 eV, 60% of their mean size (0.25 eV without RPBE)", "signs": "agree"}, "in_rev-vdW-DF2": {"copies_by_their_bonds": {"N to 1 Si": 1}, "bonds_to_the_slab_Å": {"N–Si": "1.97"}, "mean_bader_charge_e": 0.0, "work_function_eV": 3.96, "largest_move_of_a_slab_atom_Å": 0.11, "the_last_copy's_wavenumbers_cm-1": "35 111 129 357 704 710 1243 1549 1558 3228 3340 3410", "structure_Å": "N 5.23 7.44 1.75"}}, {"copies": 4, "per_nm²": 3.5, "each_further_copy_eV": {"rev-vdW-DF2": -0.62, "r²SCAN+rVV10": -0.76, "optB88-vdW": -0.59, "RPBE": -0.14, "range": "0.62 eV, 118% of their mean size (0.17 eV without RPBE)", "signs": "agree"}, "mean_of_all_copies_eV": {"rev-vdW-DF2": -0.76, "r²SCAN+rVV10": -0.91, "optB88-vdW": -0.72, "RPBE": -0.29}, "in_rev-vdW-DF2": {"copies_by_their_bonds": {"N to 1 Si": 3, "N to 1 Ni": 1}, "bonds_to_the_slab_Å": {"N–Ni": "2.19", "N–Si": "1.98 to 2.00"}, "to_the_nearest_other_copy_Å": "3.21 to 4.69", "mean_bader_charge_e": -0.05, "work_function_eV": 2.31, "largest_move_of_a_slab_atom_Å": 0.16, "the_last_copy_is_bonded": "N to 1 Si", "the_last_copy's_wavenumbers_cm-1": "102 141 183 324 681 706 1201 1532 1543 3140 3267 3403", "structure_Å": "N 10.41 4.34 1.71; N 1.10 8.01 2.07; N 5.19 7.43 1.71; N 3.46 1.44 1.69"}}, {"copies": 5, "per_nm²": 4.3, "each_further_copy_eV": {"rev-vdW-DF2": -0.02, "r²SCAN+rVV10": -0.02, "optB88-vdW": -0.02, "RPBE": 0.48, "range": "0.50 eV, 370% of their mean size (0.00 eV without RPBE)", "signs": "too near zero to tell"}, "mean_of_all_copies_eV": {"rev-vdW-DF2": -0.61, "r²SCAN+rVV10": -0.73, "optB88-vdW": -0.58, "RPBE": -0.13}, "in_rev-vdW-DF2": {"copies_by_their_bonds": {"N to 1 Si": 3, "N to 1 Ni": 2}, "bonds_to_the_slab_Å": {"N–Ni": "2.18 to 2.19", "N–Si": "1.98 to 2.00"}, "to_the_nearest_other_copy_Å": "3.14 to 4.03", "mean_bader_charge_e": -0.07, "work_function_eV": 2.2, "largest_move_of_a_slab_atom_Å": 0.19, "the_last_copy_is_bonded": "N to 1 Si", "the_last_copy's_wavenumbers_cm-1": "128 153 203 323 687 712 1197 1525 1534 3095 3210 3393", "structure_Å": "N 5.14 7.46 1.71; N 3.45 1.35 1.68; N 11.62 1.74 2.08; N 1.17 8.02 2.07; N 10.32 4.65 1.67"}}, {"copies": 6, "per_nm²": 5.2, "each_further_copy_eV": {"rev-vdW-DF2": 0.2, "r²SCAN+rVV10": 0.38, "optB88-vdW": 0.16, "RPBE": 0.76, "range": "0.60 eV, 160% of their mean size (0.22 eV without RPBE)", "signs": "agree"}, "mean_of_all_copies_eV": {"rev-vdW-DF2": -0.47, "r²SCAN+rVV10": -0.55, "optB88-vdW": -0.46, "RPBE": 0.01}, "in_rev-vdW-DF2": {"copies_by_their_bonds": {"N to 1 Si": 4, "N to 1 Ni": 2}, "bonds_to_the_slab_Å": {"N–Ni": "2.15 to 2.20", "N–Si": "1.98 to 2.08"}, "to_the_nearest_other_copy_Å": "3.39 to 4.10", "mean_bader_charge_e": -0.09, "work_function_eV": 2.32, "largest_move_of_a_slab_atom_Å": 0.31, "the_last_copy_is_bonded": "N to 1 Si", "the_last_copy's_wavenumbers_cm-1": "108 122 135 337 678 710 1163 1519 1531 3168 3272 3401", "structure_Å": "N 4.94 7.67 1.65; N 8.18 3.24 1.78; N -0.44 1.76 2.04; N 0.76 5.67 1.86; N 8.77 6.57 1.69; N 3.51 1.20 1.69"}}], "denser_layers": "With 8 copies DFT's relaxations left no such layer: a copy rose out of contact with the slab (2 starts). So the last row is where the search ended, and a real layer may saturate before or after it.", "lower_structures": ["In rev-vdW-DF2, with 4 in the cell, a start in which a copy rose out of contact with the slab ended 0.46 eV a cell lower, so that layer is at best metastable.", "In rev-vdW-DF2, with 5 in the cell, a start in which a copy rose out of contact with the slab ended 0.47 eV a cell lower, so that layer is at best metastable.", "In rev-vdW-DF2, with 6 in the cell, a start in which a copy rose out of contact with the slab ended 1.29 eV a cell lower, so that layer is at best metastable."], "whether_the_methods_agree_on_further_copies": {"margin_eV": 0.05, "on_each_member's_sign": {"agree": 3, "disagree": 0, "too_close_to_tell": 1}, "on_each_pair's_order": {"agree": 6, "disagree": 0}}, "run_times": ["a search for a fragment's layers with the learned potential PET-MAD (130 atoms): 2,419 s on 16 vCPUs (AMD EPYC).", "anneals by molecular dynamics, and relaxations with a learned potential, and not DFT, 5 runs (94 to 122 atoms): 50 to 111 s each on one shared H100.", "relaxations with a learned potential, and not DFT, 5 runs (94 to 122 atoms): 2 s each on one shared H100.", "rev-vdW-DF2 relaxation of a slab in our DFT code, 18 runs (90 to 122 atoms): 40 to 526 s each on 16 vCPUs (AMD EPYC).", "rev-vdW-DF2 single point on a slab in our DFT code, with a search for lower electronic states, 6 runs (90 to 114 atoms): 27 to 408 s each on 16 vCPUs (AMD EPYC).", "r²SCAN+rVV10 single point on a slab in our DFT code, with a search for lower electronic states, 5 runs (90 to 114 atoms): 126 to 215 s each on 16 vCPUs (AMD EPYC).", "optB88-vdW single point on a slab in our DFT code, with a search for lower electronic states, 5 runs (90 to 114 atoms): 44 to 87 s each on 16 vCPUs (AMD EPYC).", "RPBE single point on a slab in our DFT code, with a search for lower electronic states, 5 runs (90 to 114 atoms): 29 to 76 s each on 16 vCPUs (AMD EPYC).", "rev-vdW-DF2 force constants of an adsorbate by finite differences in our DFT code, 4 runs (94 to 114 atoms): 427 to 482 s each on 16 vCPUs (AMD EPYC)."]}